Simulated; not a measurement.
{"formula": "Sc2AgAl", "space_group": "P4/mmm", "property": "electric field gradients and quadrupole couplings", "method": {"name": "r²SCAN", "program": "dft", "known_error": "In our tests on 74 crystals, 83 quadrupole couplings of various elements lay typically 10% from the measured ones, and within 25% four times in five, though small ones can be far off."}, "notes": ["The gradients are for atoms at rest. Vzz is the tensor's principal value of largest size. A coupling is the size of eQVzz/h, for the isotope's tabulated quadrupole moment Q (Stone, IAEA, INDC(NDS)-0833, 2021)."], "caution": "Some of these results are doubtful; see the notes after them.", "structure": {"cell": {"a": 3.324, "c": 7.136}, "sites": [["Sc", "2g", 0, 0, 0.2485], ["Ag", "1c", 0.5, 0.5, 0], ["Al", "1d", 0.5, 0.5, 0.5]], "relaxed_in": "r²SCAN", "starting_structure": "a calculated one from the Alexandria database"}, "values": {"sites": {"Sc": {"Vzz_1e21_V_per_m2": -0.17, "asymmetry": 0.0, "isotope": "45Sc", "quadrupole_coupling_size_MHz": 0.898, "highest_NQR_line_MHz": 0.192}, "Ag": {"Vzz_1e21_V_per_m2": 1.05, "asymmetry": 0.0}, "Al": {"Vzz_1e21_V_per_m2": -1.58, "asymmetry": 0.0, "Vzz_axis": "along c", "isotope": "27Al", "quadrupole_coupling_size_MHz": 5.58, "highest_NQR_line_MHz": 1.68}}}, "ground_state": {"method": "r²SCAN", "program": "dft", "energy_above_hull_meV_per_atom": 2, "magnetic_order": "none"}, "notes_on_the_results": {"notes": ["By Löwdin's projections, Al's p orbital along the axis of Vzz holds 1.05 electrons, and the two across it 0.83 each on average. These counts move charge from anions to cations, so they compare only between sites with like neighbours, and to about 0.03 electron. In our tests such counts followed large changes of a gradient, but not always those of about 10%.", "At Sc and Ag, a coarser mesh of k-points may change the gradient by up to a quarter, or by 0.04 × 10²¹ V/m² where it is small."]}, "run_times": {"this_property": ["r²SCAN single point with electric field gradients (4 atoms, 12,672 k-points): 12 s on 16 vCPUs (AMD EPYC).", "r²SCAN single point with electric field gradients (4 atoms, 5,054 k-points): 17 s on 4 vCPUs (AMD EPYC).", "r²SCAN single point (4 atoms, 2,700 k-points): 15 s on 4 vCPUs (AMD EPYC).", "Together these used 5.3 vCPU-minutes."]}}